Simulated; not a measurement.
{"formula": "RuPdCuGe", "space_group": "F-43m", "property": "Mössbauer parameters", "of": {"nucleus": "99Ru"}, "method": {"name": "r²SCAN", "program": "dft", "known_error": "In our tests its isomer shifts missed 11 measured ones by 0.06 mm/s on average, of a range of 1.9."}, "notes": ["The parameters are for atoms at rest. Velocities are for the γ ray of 89.4 keV.", "The isomer shift is against Ru metal, from the density at the nucleus by a straight line that is fitted to the measured shifts of 11 sites. Four of those are complex ions, which we calculated in salts of our own choice."], "structure": {"cell": {"a": 5.976}, "sites": [["Ru", "4a", 0, 0, 0], ["Pd", "4b", 0.5, 0.5, 0.5], ["Cu", "4c", 0.25, 0.25, 0.25], ["Ge", "4d", 0.75, 0.75, 0.75]], "relaxed_in": "r²SCAN", "starting_structure": "a calculated one from the Alexandria database"}, "values": {"sites": {"Ru": {"isomer_shift_mm_per_s": -0.67, "quadrupole_coupling_mm_per_s": 0}}}, "ground_state": {"method": "r²SCAN", "program": "dft", "energy_above_hull_meV_per_atom": 96, "magnetic_order": "none"}, "notes_on_the_results": {"notes": ["By Löwdin's projections, Ru's d orbitals hold 7.66 electrons. These counts move charge from anions to cations, so they compare only between sites with like neighbours, and to about 0.03 electron."]}, "run_times": {"this_property": ["r²SCAN single point with electric field gradients, 2 runs (4 atoms): 40 s (19×19×19 k-mesh) and 89 s (27×27×27 k-mesh) on 4 vCPUs (Intel Xeon).", "r²SCAN single point (4 atoms, 16×16×16 k-mesh): 21 s on 4 vCPUs (Intel Xeon).", "Together these used 10 vCPU-minutes."]}}